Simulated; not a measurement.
{"formula": "Ti4Mn2Zn3C3", "space_group": "C2/c", "property": "Bader charges", "method": {"name": "r²SCAN, with Bader's analysis of the density", "program": "our DFT code", "known_error": "In our tests on over 100 crystals, our DFT code's and VASP's mean charges of an element differed by 0.01 e in the median, and by about 0.3 e at most, in perchlorates, where our DFT code's match a calculation with all the electrons."}, "notes": ["A Bader charge is not an oxidation state: in a salt it's usually smaller, and in an alloy it also counts how the atoms share the space.", "Our own script averages the atoms' charges, and gives any maximum of the density on a bond between two like atoms of a non-metal or metalloid to those atoms.", "Electrons between the atoms, as in an electride, count as an atom's unless the density has a maximum there.", "The remaining notes are on the crystal's structure and ground state.", "r²SCAN can give a metal moments that are too large, or that the real one lacks, and can choose the wrong order."], "caution": "The crystal's structure or ground state is in some doubt; see the notes after the results.", "values": {"mean_charges_e": {"Ti": 1.53, "Mn": 0.66, "Zn": -0.64, "C": -1.84}, "mean_basin_volumes_Å3": {"Ti": 9.8, "Mn": 11.4, "Zn": 19.0, "C": 11.8}}, "structure": {"cell": {"a": 9.015, "b": 5.179, "c": 13.544, "beta": 102.71}, "sites": [["Ti", "8f", 0.1124, 0.0843, 0.0883], ["Ti", "8f", 0.2213, 0.0829, 0.4116], ["Mn", "8f", 0.0553, 0.4174, 0.9185], ["Zn", "4e", 0, 0.8772, 0.25], ["Zn", "8f", 0.1465, 0.4376, 0.2505], ["C", "4c", 0.25, 0.25, 0], ["C", "8f", 0.0842, 0.2472, 0.4999]], "relaxed_in": "r²SCAN", "starting_structure": "a calculated one from the Open Quantum Materials Database"}, "ground_state": {"method": "r²SCAN", "program": "our DFT code", "energy_above_hull_meV_per_atom": 148, "magnetic_order": "ferromagnetic", "kind_of_order_is_decided_in_this_method": false}, "notes_on_the_results": {"notes": ["The remaining notes are on the crystal's structure and ground state.", "The magnetic order is undecided, since the lowest states are too close to rank with confidence."]}, "run_times": {"this_property": ["Our DFT code, r²SCAN single point with Bader charges (24 atoms, 300 k-points, spin-polarised): 2.0 min on 16 vCPUs (Intel Xeon)."]}}